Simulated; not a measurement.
{"formula": "LaZnPO", "space_group": "P4/nmm", "property": "point defect", "of": {"defect": "P vacancy"}, "method": {"name": "r²SCAN supercell at one k-point, searched from several starting structures in PBEsol, corrected for its size, and set against HSE06's band edges", "program": "VASP 6.6.1, with our DFT code for the band edges and the permittivity, and pydefect 0.10.1 for the correction", "known_error": "Seven anion vacancies' levels were 0.6 eV from measured ones on average; formation energies were 0.5 eV off for Schottky and Frenkel pairs, nearly all in halides, and a like calculation of neutral oxygen vacancies was 0.8 eV off."}, "notes": ["Charges from +3 to +1 were calculated, in a supercell of 64 atoms whose images lie 11.4 Å apart. There, at one mean-value k-point, away from Γ, VASP relaxed six defect structures with PBEsol, and then, with r²SCAN, the best at each charge that the defect held. A relaxation stops, often at its first step in the second functional, once it is predicted to gain under 4 meV more in the first or 8 meV in the second, and that gain is counted. One that runs out of steps may have up to 50 meV left. The size correction (after Kumagai and Oba) uses a static permittivity of 19 to 26 by axis."], "caution": "Some of these results are doubtful; see the notes after them.", "structure": {"origin_choice": 2, "cell": {"a": 4.028, "c": 8.94}, "sites": [["La", "2c", 0.25, 0.25, 0.3608], ["Zn", "2a", 0.75, 0.25, 0], ["P", "2c", 0.25, 0.25, 0.8388], ["O", "2b", 0.75, 0.25, 0.5]], "relaxed_in": "r²SCAN", "starting_structure": "a calculated one from the Materials Project"}, "values": {"host_band_gap_eV": 1.43, "stable_charges": [1, 0], "further_charges_may_be_stable": true, "transition_levels": [{"charges": "+1/0", "above_valence_band_eV": 1.43, "below_conduction_band_eV": 0.01, "kind": "shallow donor"}], "formation_energy_with_fermi_level_at_valence_band_top_eV": {"+3": 0.56, "+2": 0.22, "+1": -0.07, "0": 1.36}, "formation_energy_with_fermi_level_in_mid_gap_eV": 0.65, "growth_for_these_energies": {"favours_the_defect": "most", "chemical_potentials_from_elements_at_0_K_eV": {"P": -1.36}, "in_equilibrium_with": ["solid La₂O₃ from the Materials Project", "solid LaP from the Materials Project", "solid LaZn₁₃ from the Materials Project"]}, "opposite_growth": {"chemical_potentials_from_elements_at_0_K_eV": {"P": -0.17}, "in_equilibrium_with": ["solid LaP₂ from the Materials Project", "solid ZnP₂ from the Materials Project", "solid LaPO₄ from the Materials Project"], "adds_to_formation_energy_eV": 1.2}}, "ground_state": {"method": "r²SCAN", "program": "our DFT code", "energy_above_hull_meV_per_atom": 0, "magnetic_order": "none"}, "notes_on_the_results": {"notes": ["Aligned by the mean electrostatic potential, HSE06's valence-band top lies 0.29 eV below r²SCAN's, and its conduction-band bottom 0.22 eV above r²SCAN's, whose gap is 0.93 eV with the supercell's settings. Unless it is said below, a deep level stays put while those edges move, so its depth changes by that edge's shift.", "The level (+1/0) is shallow: no supercell had that charge, and a hydrogen-like model with a calculated band mass of 0.27 free-electron masses binds it by under 0.01 eV.", "At a charge of +1, its 4 nearest Zn (at first 2.48 Å away) move about 0.05 Å inwards.", "Much of the conduction-band bottom lies on La, whose 4f levels r²SCAN misplaces, so the defect's levels are less sure than usual. No run was made at a charge of 0, so a deeper state there isn't ruled out. No run was made at a negative charge, since the search stops where PBEsol shows no level of the defect's own for more electrons, so such a state isn't ruled out.", "O₂ is taken as no richer than at 1000 K and 1 bar, and all else is at 0 K. With the Fermi level less than 0.07 eV above the valence-band top its energy is below zero, so it would form until it had pushed the Fermi level back.", "At a charge of +3 and +2, where it isn't stable, the last carriers may be the band's own, which only so small a cell holds near the defect.", "The remaining notes are on the crystal's structure and ground state.", "At its size, the gap in r²SCAN is typically 20 to 40% too narrow, by our tests, and can be under half the real one."]}, "run_times": {"this_property": ["Our DFT code, r²SCAN single point (8 atoms, 64 k-points): 7 s on 4 vCPUs (AMD EPYC).", "Our DFT code, HSE06 single point with band energies (8 atoms, 147 k-points, bands at 2 k-points): 52 s on 16 vCPUs (AMD EPYC).", "Our DFT code, r²SCAN single point with band energies (8 atoms, 128 k-points, bands at 4 k-points): 7 s on 4 vCPUs (AMD EPYC).", "Our DFT code, r²SCAN DFPT Γ-point phonons, permittivity and Born charges with their ground state (8 atoms, 144 k-points, 486-point k-mesh for the density and further k-points of its own for the field's response): 33 s on 16 vCPUs (AMD EPYC).", "pydefect, finite-size charge corrections, 9 runs: 2 to 3 s each on 4 vCPUs (AMD EPYC), summing to 22 s.", "Its runs, timed or not, include those on the perfect crystal, and any on an element, but not those behind its hull of competing phases."]}}